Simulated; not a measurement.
{"formula": "Sr5CaS6", "space_group": "C2/m", "property": "band gap", "method": {"name": "HSE06, without phonons or spin–orbit coupling, but for the values that name the coupling", "program": "dft", "known_error": "In our tests on 150 semiconductors to which it gave 1 to 4 eV, HSE06 missed the measured gap by 0.3 eV on average, and was up to about 1 eV too narrow in ionic ones."}, "notes": ["HSE06's band edges were sought on its k-mesh, at points where the ground state's bands lie at or near their edges, and where its own levels pointed to a narrower gap. So a place that symmetry doesn't fix is usually taken from those bands, and is only rough.", "Coordinates of k are in the reciprocal axes of the conventional cell."], "values": {"band_gap_eV": 3.43, "gap_type": "indirect", "valence_top_at": "Γ", "conduction_bottom_at": "zone-boundary point k = (0, 1, 0)", "least_direct_gap_eV": 3.91, "least_direct_gap_at": "near k = (0, 0.87, 0)", "band_gap_with_spin_orbit_eV": 3.4}, "structure": {"cell": {"a": 7.303, "b": 12.649, "c": 7.301, "beta": 109.48}, "sites": [["Sr", "2a", 0, 0, 0], ["Sr", "4g", 0, 0.3329, 0], ["Sr", "4h", 0, 0.1665, 0.5], ["Ca", "2d", 0, 0.5, 0.5], ["S", "4i", 0.2562, 0, 0.7451], ["S", "8j", 0.2448, 0.3371, 0.7457]], "relaxed_in": "r²SCAN+rVV10", "starting_structure": "a calculated one from the Alexandria database"}, "ground_state": {"method": "r²SCAN+rVV10", "program": "dft", "energy_above_hull_meV_per_atom": 10, "band_gap_eV": 2.82, "magnetic_order": "none"}, "notes_on_the_results": {"notes": ["The gap with spin–orbit coupling is HSE06's, less the 0.03 eV that the coupling takes from the gap in r²SCAN on this structure."]}, "run_times": {"this_property": ["HSE06 single point with band energies (12 atoms, 36 k-points, bands at 3 k-points): 26 s on 16 vCPUs (AMD EPYC).", "r²SCAN single point, 2 runs (12 atoms): 13 s (36 k-points) and 26 s (5×5×5 k-mesh) on 4 vCPUs (AMD EPYC).", "r²SCAN single point with band energies (12 atoms, 36 k-points, bands at 84 k-points): 12 s on 16 vCPUs (AMD EPYC).", "r²SCAN single point with band energies, 3 runs (12 atoms, 36 k-points): from 14 s (bands at 8 k-points) to 20 s (bands at 40 k-points) on 4 vCPUs (AMD EPYC), summing to 53 s.", "r²SCAN+SOC single point with band energies (12 atoms, 36 k-points, with a search for the band edges over many further k-points): 18 s on 16 vCPUs (AMD EPYC).", "Together these used 21 vCPU-minutes.", "Of these, the runs added for a study of the band edges with spin–orbit coupling (methods run: r²SCAN, r²SCAN+SOC) used 14 vCPU-minutes.", "A calculation may also rest on runs that weren't added for it."]}}